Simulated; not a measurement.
{"formula": "Sc2MgPd4In", "space_group": "P4/mmm", "property": "plasma frequency and Fermi velocity", "method": {"name": "r²SCAN", "program": "The DFT code and BoltzTraP2 26.3.1", "known_error": "In our tests on 28 metals, its plasma frequencies missed the measured ones by 13% in the median and were mostly too high, most of all in the magnets Fe and FeSn, at 1.7 and 2.6 times the measured."}, "notes": ["BoltzTraP2 interpolated the bands from 144 irreducible k-points. The sums over the Fermi surface are at 300 K, without spin–orbit coupling. The plasma frequency is Drude's, unscreened. All electrons are taken to have one mean free path λ, which isn't calculated. Correlations that make electrons heavier are left out."], "values": {"plasma_frequency_eV": 5.54, "rms_fermi_velocity_1e5_m_per_s": 6.16, "resistivity_times_mean_free_path_1e-16_ohm_m2": 10.4, "lowest_plasma_frequency_eV": 5.41, "highest_plasma_frequency_eV": 5.6, "resistivity_times_mean_free_path_along_best_axis_1e-16_ohm_m2": 10.4, "resistivity_times_mean_free_path_along_worst_axis_1e-16_ohm_m2": 10.4}, "structure": {"cell": {"a": 4.601, "c": 6.478}, "sites": [["Sc", "1a", 0, 0, 0], ["Sc", "1d", 0.5, 0.5, 0.5], ["Mg", "1b", 0, 0, 0.5], ["Pd", "4i", 0, 0.5, 0.2549], ["In", "1c", 0.5, 0.5, 0]], "relaxed_in": "r²SCAN", "starting_structure": "a calculated one from the Open Quantum Materials Database"}, "ground_state": {"method": "r²SCAN", "program": "dft", "energy_above_hull_meV_per_atom": 4, "magnetic_order": "none"}, "notes_on_the_results": {"notes": ["The plasma frequency is 5.60 eV in the ab plane and 5.41 along c, with a root mean square of 5.54. On their own k-mesh, these sums have 0.53 states per eV and atom at the Fermi level."]}, "run_times": {"this_property": ["r²SCAN single point with band energies, 2 runs (8 atoms, 360 k-points): 15 s (bands at 60 k-points) and 17 s (bands at 144 k-points) on 4 vCPUs (AMD EPYC).", "r²SCAN single point with band energies (8 atoms, 360 k-points, bands at 320 k-points): 10 s on 16 vCPUs (AMD EPYC).", "BoltzTraP2, band interpolation and Boltzmann transport, 2 runs (8 atoms): 7 s (7 bands, 60 irreducible k-points) and 9 s (8 bands, 144 irreducible k-points) on 4 vCPUs (Intel Xeon).", "Together these used 5.9 vCPU-minutes."]}}